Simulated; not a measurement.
{"fragment": "SiClF", "formula": "SiClF", "face": "CoSi₂(110)", "about": "Part of a network of reactions for the thermal atomic layer deposition of CoSi2 on itself. The slab was cut from the crystal at rev-vdW-DF2's lattice (a = 5.349 Å), and is 7.6 Å thick, with its lowest 60% of atoms held and Co and Si outermost. In rev-vdW-DF2 its surface energy is 16% above that of the lowest face that was tried, (111), at chemical potentials midway between those of the film's equilibria with its two neighbouring solids. In rev-vdW-DF2's tests of this slab with Cl, CO and an adatom, a finer k-mesh than the energies' moved an energy of adsorption by up to 0.03 eV (1.8%), a wider cell (where the site was the same) by 0.02 eV (1.3%), and more held layers by 0.03 eV (1.8%), where the percentages are of those energies' mean size.", "method": "Plane-wave PAW DFT. rev-vdW-DF2 made the structures and vibrations, from starts that learned potentials proposed, and r²SCAN+rVV10, optB88-vdW and RPBE are single points on those structures. optB88-vdW is close kin to rev-vdW-DF2, so their agreement shows little, and RPBE has no dispersion, so it binds large fragments too weakly. A star marks what is adsorbed. Each fragment is alone in its cell on a clean face, where a film that grows is crowded and rough. Energies are electronic, with no zero-point energy unless they say so. The slab is Co30Si60, with its lowest 54 atoms held, in a cell of 1.21 nm² by 25 Å, with a dipole correction. Its k-mesh is 2×2 shifted for structures and 3×3 shifted for energies, which are extrapolated from a Gaussian smearing of 0.2 eV. Each energy had a search for lower electronic states. rev-vdW-DF2's also tested for a magnet, and the other methods have spin only where it found one. Free molecules and solids were relaxed in rev-vdW-DF2 too, in cells and meshes of their own, and each method has one cutoff for them and the slab. Atoms count as bonded within 1.22 times the sum of their covalent radii plus 0.1 Å, and hollows of different stacking aren't told apart. Wavenumbers are with the slab held still, so by the reduced mass the stretch of a bond to one of its atoms is too low, by up to about half where that atom is much the lighter.", "search": "The learned potential PET-MAD relaxed 112 starts, which were made by docking it at random sites. It then tried 64 changes to the lowest. Another learned potential relaxed 144 more starts. DFT relaxed 4 of the proposed structures.", "known_errors": ["Against 9 binding energies of H, O and small molecules on Ru, Rh and Ir, derived from measurements, the mean absolute error was 0.33 eV (29% of the mean size) in rev-vdW-DF2, 0.49 (43%) in r²SCAN+rVV10, 0.33 (29%) in optB88-vdW and 0.29 (25%) in RPBE. In rev-vdW-DF2, all of them were too strong. RPBE's error is mostly that of NH₃ and two alkanes, which it binds too weakly or not at all. In rev-vdW-DF2, 7 differences between them of over 0.2 eV (0.61 on average) were 25% off, and 100% had the right sign. So rev-vdW-DF2 missed our pass mark (0.2 eV and 25%, with differences under 50% off and 85% right in sign). Trends between faces are barely tested. No measured case had a halogen, a precursor or a large ligand, or was on Mo or a compound.", "A random 75 early fragments were searched again, about three times as hard and from another seed. In rev-vdW-DF2 that found a state over 0.1 eV lower (3% of a mean formation energy) in 6 of them, by at most 0.8 eV. The larger ones among them had had about 50 to 65 starts on PET-MAD, where later ones have 112."], "first_starts_that_became_something_else_on_PET-MAD": {"SiF* + Cl*": 5, "SiCl* + F*": 3, "Cl* + F* + Si*": 2}, "formation_energy_eV": {"reaction": "HF(g) + SiH4(g) + HCl(g) → SiClF* + 3 H2(g)", "rev-vdW-DF2": -2.69, "r²SCAN+rVV10": -2.92, "optB88-vdW": -2.73, "RPBE": -2.01, "range": "0.91 eV, 35% of their mean size (0.23 eV without RPBE)", "signs": "agree"}, "in_rev-vdW-DF2": {"bonded": "Si to 1 Co and 1 Si", "bonds_to_the_slab_Å": {"Si2–Co(s)": [2.19], "Si2–Si(s)": [2.42]}, "own_bonds_Å": {"F1–Si2": 1.61, "Si2–Cl3": 2.07}, "bader_charge_e": 0.05, "bader_charges_e": {"F1": -0.87, "Si2": 1.64, "Cl3": -0.73}, "work_function_eV": {"clean": 5.09, "with_it": 5.33}, "d_band_centre_of_the_bonded_atoms_when_clean_eV": -1.17, "largest_move_of_a_slab_atom_Å": 0.17, "wavenumbers_cm-1": "37 53 92 122 189 210 299 533 824", "poses_and_their_eV_above_it_on_the_structures_mesh": [["Si to 1 Co and 1 Si", 0.0], ["Si to 1 Co and 1 Si", 0.03], ["Si to 2 Si", 0.22]], "structure_Å": "F1 0.00 0.00 2.66; Si2 0.95 1.08 1.92; Cl3 1.46 2.35 3.47; Co(s) 2.08 0.83 0.06; Si(s) 0.07 2.33 0.05"}, "run_times": ["a search for a fragment's poses with the learned potential PET-MAD (93 atoms): 701 s on 16 vCPUs (AMD EPYC).", "relaxations with a learned potential, and not DFT (93 atoms): 39 s on one shared H100.", "rev-vdW-DF2 relaxation of a slab, 5 runs (90 to 93 atoms): 25 to 206 s each on 16 vCPUs (AMD EPYC, Intel Xeon).", "rev-vdW-DF2 single point on a slab, with a search for lower electronic states, 3 runs (90 to 93 atoms): 59 to 470 s each on 16 vCPUs (AMD EPYC, Intel Xeon).", "r²SCAN+rVV10 single point on a slab, with a search for lower electronic states, 2 runs (90 to 93 atoms): 132 to 199 s each on 16 vCPUs (AMD EPYC, Intel Xeon).", "optB88-vdW single point on a slab, with a search for lower electronic states, 2 runs (90 to 93 atoms): 93 to 154 s each on 16 vCPUs (Intel Xeon).", "RPBE single point on a slab, with a search for lower electronic states, 2 runs (90 to 93 atoms): 38 to 54 s each on 16 vCPUs (AMD EPYC).", "rev-vdW-DF2 force constants of an adsorbate by finite differences in the DFT code (93 atoms): 334 s on 16 vCPUs (Intel Xeon)."]}